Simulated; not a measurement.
{"formula": "MnNiP2", "space_group": "Pmn2_1", "property": "altermagnetism and spin splitting", "method": {"name": "r²SCAN", "program": "The DFT code and BoltzTraP2 26.3.1", "known_error": "Its classing of a given order agreed with a second analysis for all 137 antiferromagnets in our tests, and r²SCAN overstated the largest splitting by 40% in the one metal that we set against photoemission (Yang et al., arXiv:2405.12575)."}, "notes": ["The remaining notes are on the crystal's structure and ground state.", "r²SCAN can give a metal moments that are too large, or that the real one lacks, and can choose the wrong order."], "values": {"is_altermagnet": true, "largest_spin_moment_within_a_sphere_μB": 2.1, "wave_type": "d", "mean_splitting_in_the_top_1_eV_of_filled_states_eV": 0.076, "mean_splitting_in_the_bottom_1_eV_of_empty_states_eV": 0.082, "largest_splitting_in_those_filled_states_eV": 0.563, "largest_spin_polarisation_of_a_current_percent": 6, "is_clearly_below_other_sorts_of_order": null, "best_other_order_less_best_altermagnet_meV_per_magnetic_atom": 6.8}, "structure": {"cell": {"a": 3.27, "b": 5.165, "c": 5.796}, "sites": [["Mn", "2a", 0, 0.2445, 0], ["Ni", "2a", 0, 0.7439, 0.0943], ["P", "2a", 0, 0.0519, 0.3728], ["P", "2a", 0, 0.5496, 0.7196]], "relaxed_in": "r²SCAN", "starting_structure": "a calculated one from the Open Quantum Materials Database"}, "ground_state": {"method": "r²SCAN", "program": "dft", "energy_above_hull_meV_per_atom": 50, "magnetic_order": "antiferromagnetic"}, "notes_on_the_results": {"notes": ["In the calculated order, spins are parallel out to 3.27 Å, and opposed in all of the Mn–Mn pairs at 4.18 Å and in all at 4.25 Å. The real crystal's pattern can be another.", "It is an altermagnet, of d-wave type. No translation or inversion takes one spin's atoms to the other's, but a twofold screw rotation does. So the two spins' bands are split, with a sign that changes across two surfaces through Γ. Of the orders that were searched, the best that isn't an altermagnet lies 6.8 meV per Mn higher. An order that alternates from cell to cell is no altermagnet. For each of the 7 distinct ways to double the cell, the one that is most like this order was also run, with no atom moved from this order's own relaxed structure. The lowest of those, which alternates across the (001) planes, lies 11 meV per Mn higher. The energy that is given for the best other order counts the lowest of the doubled cells too.", "The splittings leave out spin–orbit coupling, and are between each band and the same band of the other spin at its k-point. A mean splitting is over a mesh of 1,009 k-points that is skewed to keep off the planes where symmetry allows no splitting. The largest splitting found in the top 1 eV of the filled states is 0.56 eV, between −0.92 and −0.36 eV from the Fermi level, at a point near k = (0, 0.22, 0.25). Bands are paired in order of energy, which understates a splitting where they cross. By BoltzTraP2, at 300 K and with one relaxation time for both spins, a current is polarised by up to 6%, one way along [0 1 1] and the other way along [0 1 −1]. Here k is in the reciprocal axes of the conventional cell."]}, "run_times": {"this_property": ["r²SCAN single point with band energies (8 atoms, 924 k-points, bands at 504 k-points, spin-polarised): 48 s on 16 vCPUs (Intel Xeon).", "BoltzTraP2, band interpolation and Boltzmann transport for one spin (8 atoms, 5 bands, 548 irreducible k-points): 3 s on 16 vCPUs (AMD EPYC).", "r²SCAN single point (8 atoms, 384 k-points, spin-polarised): 41 s on 4 vCPUs (Intel Xeon).", "r²SCAN single point, 7 runs (16 atoms, 192 k-points, spin-polarised): 8 to 26 s each on 16 vCPUs, summing to 1.7 min.", "Together these used 43 vCPU-minutes."]}}